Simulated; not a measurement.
{"formula": "ThB6", "space_group": "Pm-3m", "property": "electric field gradients and quadrupole couplings", "method": {"name": "r²SCAN", "program": "dft", "known_error": "In our tests on 74 crystals, 83 quadrupole couplings of various elements lay typically 10% from the measured ones, and within 25% four times in five, though small ones can be far off."}, "notes": ["The gradients are for atoms at rest. Vzz is the tensor's principal value of largest size. A coupling is the size of eQVzz/h, for the isotope's tabulated quadrupole moment Q (Stone, IAEA, INDC(NDS)-0833, 2021).", "Spin–orbit coupling is left out, which can move the gradients at and beside Th. In our tests it moved some heavy elements' by next to nothing, and Bi's in Bi₂Se₃ by over half."], "values": {"sites": {"Th": {"Vzz_1e21_V_per_m2": 0.0}, "B": {"Vzz_1e21_V_per_m2": -0.91, "asymmetry": 0.0, "Vzz_axis": "along ⟨100⟩ (towards a neighbouring B)", "isotope": "11B", "quadrupole_coupling_size_MHz": 0.891, "highest_NQR_line_MHz": 0.446}}}, "structure": {"cell": {"a": 4.108}, "sites": [["Th", "1a", 0, 0, 0], ["B", "6f", 0.1976, 0.5, 0.5]], "relaxed_in": "r²SCAN", "starting_structure": "a calculated one from the Materials Project"}, "ground_state": {"method": "r²SCAN", "program": "dft", "energy_above_hull_meV_per_atom": 0, "magnetic_order": "none"}, "notes_on_the_results": {"notes": ["Among the atoms of B, Vzz lies along 3 different directions.", "By Löwdin's projections, B's p orbital along the axis of Vzz holds 0.91 electrons, and the two across it 0.80 each on average. These counts move charge from anions to cations, so they compare only between sites with like neighbours, and to about 0.03 electron. In our tests an imbalance of under 0.2 electron followed the gradient poorly."]}, "run_times": {"this_property": ["r²SCAN single point with electric field gradients, 2 runs (7 atoms): 5 s (2,916 k-points) and 7 s (5,488 k-points) on 4 vCPUs (AMD EPYC).", "r²SCAN single point (7 atoms, 1,372 k-points): 4 s on 4 vCPUs (AMD EPYC).", "Together these used 64 vCPU-seconds."]}}